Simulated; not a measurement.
{"property": "XPS core-level shifts at a defect", "host": "monoclinic HfO₂", "formula": "HfO2", "space_group": "P2_1/c", "defect": "F on a site of O next to an interstitial N", "symbol": "F_O–N_i(0)", "charge": 0, "series": ["Core-level shifts of N in monoclinic HfO₂", "Core-level shifts of F in monoclinic HfO₂", "Core-level shifts of the host's atoms around a guest on a site of O next to an interstitial N in monoclinic HfO₂"], "method": "Every value is calculated by DFT, and not measured, in the plane-wave PAW program VASP 6.6.1. The cell has 144 sites, on a lattice from r²SCAN in our DFT code, with one mean-value k-point, a cutoff of 410 eV and the PAW files F, Hf_sv_GW, N and O. The start is the lowest state of this charge in an earlier search of many sites, shapes and spins, in r²SCAN and HSE06. Its relaxation is in the meta-GGA r²SCAN, as a closed shell. That state's bonds, charges and core levels are used to choose at most three atoms, within 5.5 Å of the defect. On that structure, r²SCAN, the screened hybrid HSE06 and the GGA PBEsol give each one's binding energy as the difference of two total energies (ΔSCF), without and with a whole core hole. Its electron leaves the cell, the valence electrons relax, and the atoms and the other core electrons are held. The hole has no spin, and there is no spin–orbit coupling. Such an energy holds a constant of the PAW file, so only its shift is given, from a reference in the same supercell. Our own code aligns each cell with the perfect one by its far atoms' core levels, and takes out the potential of a charged defect's images, as Kumagai and Oba's point charges (Phys. Rev. B 89, 195205) in the crystal's calculated static permittivity. Bader charges are from critic2, with the smooth valence density summed in the whole density's basins, so they can differ from all-electron ones. The warm-ups start from neutral atoms' density, which in a charged cell draws a harmless warning from VASP's mixer (BRMIX).", "definitions": "A positive shift is to a higher binding energy. It's that between two peaks of one sample, with one Fermi level, in the limit of few defects. A defect that moves the Fermi level also moves all the peaks together, which isn't counted. A charged defect's own potential is counted, with no screening by free carriers or by a nearby defect of the other sign. The initial-state part is from the Kohn–Sham core level in the ground state, and the screening part is the rest, which is negative where the electrons screen the hole better than at the reference. The final state is the one that an SCF with a closed shell reached, and there are no satellites, widths or intensities. Few atoms lie beside a dilute defect, so a shift doesn't show that its peak could be seen. A small v is a vacancy.", "lab_check": "This method missed its lab check, whose mark was a mean miss of 25%. On 36 shifts of a host's atom with one or two known bonds changed, r²SCAN's mean miss was 0.63 eV, or 56% of the measured shifts' mean size (59% in HSE06 and 52% in PBEsol). Of the 34 that were measured at 0.3 eV or more, it gave 33 the right sign and 1 almost no shift, but it gave the smaller shift of Si–H in silicon the wrong sign. All are lines of O, C, Si, Ge or As, so no metal's line was checked, and none was measured at a lone defect in a bulk crystal. They are of the same bond at a surface, at an interface or in a film, where its strain, screening and charge differ. Our shift was too large in 13 of the 14 where our defect was charged (mostly O–H), and too small in 15 of the 22 where it was neutral. On 6 shifts between two forms of a guest, mostly in heavily doped or implanted samples, r²SCAN's mean miss was 2.55 eV (89%), with every sign right. Most of that miss is from two shifts in SiO₂ between forms of opposite charge, which it made about 2.5 times too large.", "known_error": "In our tests in r²SCAN, a cell about twice as large moved 35 shifts at 16 charged defects by a mean 0.02 eV (1.5% of their mean size) and at most 0.08, and 12 shifts at 6 neutral ones by a mean 0.04 eV (6%) and at most 0.15, at a deep defect in silicon. A cutoff of 600 eV with harder PAW files for the light elements moved 20 shifts by a mean 0.01 eV (0.7%). Like atoms' core levels in the perfect cells differ by up to 0.04 eV, and mostly by under 0.01, so a shift of under 0.1 eV means little. Searching 61 defects again, with three times the random moves, found a lower state at 7 of their 183 stable charges (4%).", "lines": [{"line": "N 1s", "atom": "N1", "which": "the defect's own N", "neighbours_in_r²SCAN": "1 O at 1.51 Å and 3 Hf at 2.10 to 2.15 Å", "Bader_charge_in_r²SCAN_e": -0.93, "against": "the line of N_O(-1) in the same crystal", "shift_eV": {"r²SCAN": 2.31, "HSE06": 2.32, "PBEsol": 2.21}, "agreement_between_methods": "The three methods agree on the sign. They span 0.11 eV, or 5% of their mean size.", "parts_in_r²SCAN_eV": {"initial_state": 1.95, "screening": 0.36}, "alignment_and_images_included_in_r²SCAN_eV": 0.23, "reference_sites_in_r²SCAN": [{"neighbours": "4 Hf at 2.10 to 2.17 Å and 4 O at 2.57 to 2.70 Å", "Bader_charge_e": -1.7}], "shift_in_r²SCAN_in_a_cell_of_288_sites_eV": 2.32}, {"line": "F 1s", "atom": "F2", "which": "the defect's own F", "neighbours_in_r²SCAN": "3 Hf at 2.18 to 2.24 Å and 6 O at 2.28 to 2.65 Å", "Bader_charge_in_r²SCAN_e": -0.78, "against": "the line of F_O(+1) in the same crystal", "shift_eV": {"r²SCAN": -0.78, "HSE06": -0.79, "PBEsol": -0.72}, "agreement_between_methods": "The three methods agree on the sign. They span 0.07 eV, or 9% of their mean size.", "parts_in_r²SCAN_eV": {"initial_state": -0.73, "screening": -0.05}, "alignment_and_images_included_in_r²SCAN_eV": -0.13, "reference_sites_in_r²SCAN": [{"neighbours": "3 Hf at 2.15 to 2.28 Å and 6 O at 2.48 to 2.77 Å", "Bader_charge_e": -0.79}], "shift_in_r²SCAN_in_a_cell_of_288_sites_eV": -0.81}, {"line": "O 1s", "atom": "O3", "which": "part of the defect itself, on no site of O's own or sharing one", "neighbours_in_r²SCAN": "1 N at 1.51 Å and 3 Hf at 2.11 to 2.70 Å", "Bader_charge_in_r²SCAN_e": -0.87, "against": "the mean line of O's sites in the perfect crystal", "shift_eV": {"r²SCAN": 1.0, "HSE06": 0.98, "PBEsol": 1.05}, "agreement_between_methods": "The three methods agree on the sign. They span 0.07 eV, or 7% of their mean size.", "parts_in_r²SCAN_eV": {"initial_state": 1.11, "screening": -0.11}, "alignment_and_images_included_in_r²SCAN_eV": 0.05, "reference_sites_in_r²SCAN": [{"share": 0.5, "neighbours": "4 Hf at 2.14 to 2.25 Å", "Bader_charge_e": -1.35, "shift_from_the_mean_eV": 0.24}, {"share": 0.5, "neighbours": "3 Hf at 2.04 to 2.14 Å", "Bader_charge_e": -1.29, "shift_from_the_mean_eV": -0.24}], "shift_in_r²SCAN_in_a_cell_of_288_sites_eV": 0.98}], "structure_in_r²SCAN": {"shape": "One N lies on a 3-fold site of O, with 1 O at 1.51 Å and 3 Hf at 2.10 to 2.15 Å. One F lies 0.60 Å from a 3-fold site of O, with 3 Hf at 2.18 to 2.24 Å and 6 O at 2.28 to 2.65 Å. One O lies between the sites, with 1 N at 1.51 Å, 3 Hf at 2.11 to 2.70 Å, 1 F at 2.28 Å and 3 O at 2.60 to 2.69 Å. The site of O that holds N is of kind 2 of 2, which has 3 Hf at 2.04 to 2.14 Å in the perfect crystal. The site of O that holds F is of kind 2 of 2, which has 3 Hf at 2.04 to 2.14 Å in the perfect crystal.", "largest_force_eV_per_Å": 0.02, "triplet_above_the_closed_shell_at_this_structure_and_k_point_eV": 4.14, "nearest_and_most_shifted_atoms": {"columns": "atom, x, y and z (Å from the defect's middle), Bader charge (e), and initial-state shift (eV; F 1s, Hf 4f, N 1s and O 1s) from its own site in the perfect crystal, or for one of the defect's own atoms from its reference", "rows": ["N1 0.313 0.580 -1.374 -0.93 +1.95", "F2 -0.458 -0.036 1.758 -0.78 -0.73", "O3 0.145 -0.543 -0.384 -0.87 +1.11", "Hf4 1.434 -1.101 -1.956 +2.59 -0.43", "Hf5 -1.546 1.591 -1.530 +2.61 -0.16", "Hf6 1.018 1.163 0.571 +2.61 -0.04", "Hf7 -1.930 -1.481 1.067 +2.67 +0.47", "Hf8 0.585 -1.064 3.389 +2.65 +0.21", "O9 -0.644 0.398 4.121 -1.28 -0.08", "O10 -1.124 -2.122 2.943 -1.30 +0.08", "O11 2.018 0.042 2.278 -1.36 +0.15", "O12 -0.263 -2.225 -2.318 -1.28 -0.09", "O13 2.681 0.014 -0.310 -1.35 -0.26", "O14 -0.746 2.201 0.375 -1.29 -0.02", "O15 -3.007 0.067 2.322 -1.35 -0.04", "O16 -0.723 -2.966 0.395 -1.28 +0.08", "O17 -3.447 -2.575 2.050 -1.34 +0.16", "O18 1.215 -2.519 4.721 -1.35 +0.19"]}, "references": {"F_O(+1)": "One F lies on a 3-fold site of O, with 3 Hf at 2.15 to 2.28 Å and 6 O at 2.48 to 2.77 Å. The site of O that holds F is of kind 2 of 2, which has 3 Hf at 2.04 to 2.14 Å in the perfect crystal.", "N_O(-1)": "One N lies on a 4-fold site of O, with 4 Hf at 2.10 to 2.17 Å and 4 O at 2.57 to 2.70 Å. The site of O that holds N is of kind 1 of 2, which has 4 Hf at 2.14 to 2.25 Å in the perfect crystal."}, "primitive_cell_Å": ["5.1136 0.0000 -0.0068", "0.0000 5.1816 0.0000", "-0.8647 0.0000 5.2237"], "supercell_matrix": [[-1, 2, -1], [1, 2, 1], [2, -1, -1]], "nearest_image_Å": 12.4}, "run_times": ["r²SCAN relaxation in VASP, with core levels and a triplet's single point, 2 runs (144 to 145 atoms): 472 to 579 s each on 16 vCPUs (AMD EPYC, Intel Xeon).", "r²SCAN relaxation of the perfect cell in VASP, with core levels and Bader charges (144 atoms): 341 s on 16 vCPUs (AMD EPYC).", "r²SCAN relaxation in VASP, with core levels, a triplet's single point and Bader charges (144 atoms): 707 s on 16 vCPUs (AMD EPYC).", "r²SCAN single point in VASP, and its Bader charges in critic2, 4 runs (144 to 145 atoms): 190 to 326 s each on 16 vCPUs (AMD EPYC, Intel Xeon).", "r²SCAN single points without a core hole and with each, in VASP, from a semilocal warm-up, 4 runs (144 to 145 atoms): 404 to 1,193 s each on 16 vCPUs (AMD EPYC).", "HSE06 single point without a core hole, in VASP, from a semilocal warm-up, 4 runs (144 to 145 atoms): 1,096 to 1,950 s each on 16 vCPUs (AMD EPYC, Intel Xeon).", "HSE06 single point with a core hole, in VASP, from a semilocal warm-up, 7 runs (144 to 145 atoms): 1,196 to 2,142 s each on 16 vCPUs (AMD EPYC, Intel Xeon).", "PBEsol single points without a core hole and with each, in VASP, from a semilocal warm-up, 4 runs (144 to 145 atoms): 345 to 828 s each on 16 vCPUs (AMD EPYC).", "PBEsol single point without a core hole, in VASP, from a semilocal warm-up (144 atoms): 222 s on 16 vCPUs (AMD EPYC).", "r²SCAN relaxation in VASP, with core levels and a triplet's single point, 3 runs (288 to 289 atoms): 1,513 to 2,441 s each on 32 vCPUs (Intel Xeon).", "r²SCAN relaxation of the perfect cell in VASP, with core levels (288 atoms): 740 s on 32 vCPUs (AMD EPYC).", "r²SCAN single points without a core hole and with each, in VASP, from a semilocal warm-up, 4 runs (288 to 289 atoms): 1,259 to 2,350 s each on 32 vCPUs (Intel Xeon)."]}